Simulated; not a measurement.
{"formula": "La2O2(SO4)", "space_group": "C2/c", "property": "the elastic constants, and the bulk, shear and Young's moduli, in a hybrid", "method": {"name": "small strains in a hybrid, starting from the crystal as relaxed in B3LYP", "program": "dft", "run_in": "B3LYP", "as_run": ["The DFT code strained the relaxed crystal in B3LYP. Its stresses are corrected for a coarse k-mesh by runs of r²SCAN."], "in_general": "The crystal is strained slightly along each independent direction, in the hybrid that relaxed it and its own magnetic order. Each cell's atoms are relaxed on a coarse k-mesh, and r²SCAN's change of stress on a fine one corrects for that, except in a magnetic or correlated insulator, or where a strain nearly closes r²SCAN's gap. The moduli are Hill's means at 0 K. The DFT code relaxes the crystal and each strained cell's atoms, and gives the stresses. Our own scripts combine them and fit the constants."}, "notes": ["The DFT code strained the relaxed crystal in B3LYP. Its stresses are corrected for a coarse k-mesh by runs of r²SCAN."], "structure": {"cell": {"a": 14.537, "b": 4.335, "c": 8.482, "beta": 107.16}, "sites": [["La", "8f", 0.1678, 0.0047, 0.0836], ["S", "4e", 0, 0.4413, 0.25], ["O", "8f", 0.0006, 0.2399, 0.3923], ["O", "8f", 0.0879, 0.3682, 0.7934], ["O", "8f", 0.2475, 0.4872, 0.6238]], "relaxed_in": "B3LYP", "starting_structure": "a calculated one from the Materials Project"}, "values": {"bulk_modulus_in_GPa": 101, "shear_modulus_in_GPa": 38, "Young's_modulus_in_GPa": 102}, "notes_on_the_results": {"notes": ["Elastic constants in GPa (atoms relaxed under strains of about 1%, x along a and y in the plane of a and b): C₁₁ = 148, C₁₂ = 82.4, C₁₃ = 76.5, C₂₂ = 154, C₂₃ = 68.8, C₃₃ = 156, C₄₄ = 57.0, C₅₅ = 36.6, C₆₆ = 28.7, C₁₅ = −3.0, C₂₅ = 6.4, C₃₅ = 1.3, C₄₆ = −6.1.", "A polycrystal, by Hill's mean: bulk modulus 101 GPa, shear modulus 38.4 GPa, Young's modulus 102 GPa, Poisson's ratio 0.33.", "Held at B3LYP's lattice and not its own, and with its atoms relaxed, r²SCAN gives a bulk modulus of 95.1 GPa and a shear modulus of 36.1 GPa."]}, "run_times": {"this_calculation": ["r²SCAN relaxation in a fixed cell for the elastic constants, 9 runs (18 atoms, 80 k-points): from 10 s (4 steps) to 65 s (6 steps) on 16 vCPUs, summing to 4.5 min.", "B3LYP relaxation in a fixed cell for the elastic constants, 8 runs (18 atoms, 16 k-points): from 25 s (4 steps) to 71 s (5 steps) on 16 vCPUs, summing to 5.8 min.", "r²SCAN single point for the elastic constants, 12 runs (18 atoms): from 9 s (16 k-points) to 39 s (80 k-points) on 4 vCPUs, summing to 3.0 min.", "r²SCAN single point for the elastic constants, 4 runs (18 atoms, 80 k-points): 6 to 8 s each on 16 vCPUs, summing to 28 s.", "Together these used 3.1 vCPU-hours."]}}